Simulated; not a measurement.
{"formula": "K2PmScSe4", "space_group": "P2/m", "property": "effective masses", "method": {"name": "r²SCAN+rVV10 without spin–orbit coupling or phonons, as the bare bands' conductivity masses, averaged over each edge's carriers at 300 K", "program": "Our DFT code and BoltzTraP2 26.3.1", "known_error": "We have no test with 4f electrons in the core, and in our tests against HSE06 with spin–orbit coupling, r²SCAN's mean masses were 8% off for the electrons of 12 semiconductors and 13% off for the holes of nine, which were mostly too light."}, "notes": ["A carrier's mass is the harmonic mean over directions.", "The distance to the next band is the least at one k-point, among the states within 0.1 eV of the edge.", "Real 4f levels, which are left out, can lie within the gap, and then take the place of a band edge.", "Coordinates of k are in the reciprocal axes of the conventional cell.", "The remaining notes are on the crystal's structure and ground state.", "Pm is calculated as trivalent, with its 4f electrons held in the core, so their moment and levels are left out. Its PAW file is pslibrary's, regenerated with an added f projector that was set by agreement with VASP.", "The gap in r²SCAN+rVV10 is typically 20 to 30% too narrow, by our tests."], "structure": {"cell": {"a": 7.165, "b": 4.133, "c": 7.915, "beta": 107.52}, "sites": [["K", "1a", 0, 0, 0], ["K", "1e", 0.5, 0.5, 0], ["Pm", "1f", 0, 0.5, 0.5], ["Sc", "1g", 0.5, 0, 0.5], ["Se", "2m", 0.253, 0, 0.7087], ["Se", "2n", 0.2817, 0.5, 0.2991]], "relaxed_in": "r²SCAN+rVV10", "starting_structure": "a calculated one from the Alexandria database"}, "values": {"electron_mass_mₑ": 0.71, "electron_masses_by_direction_mₑ": {"at 4° from a": 0.58, "along b": 0.6, "at 4° from the normal to the ab plane": 1.2}, "electron_density_of_states_mass_mₑ": 0.95, "effective_density_of_conduction_states_at_300_K_per_cm3": 2.3e+19, "conduction_bottom_at": "zone-boundary point k = (0.5, 0.5, −0.5)", "distance_to_the_next_conduction_band_eV": 0.07, "hole_mass_mₑ": 0.66, "hole_masses_by_direction_mₑ": {"along a": 0.45, "along b": 0.5, "normal to the ab plane": 2.9}, "hole_density_of_states_mass_mₑ": 1.1, "effective_density_of_valence_states_at_300_K_per_cm3": 2.9e+19, "valence_top_at": "Γ", "distance_to_the_next_valence_band_eV": 0.0}, "ground_state": {"method": "r²SCAN+rVV10", "program": "our DFT code", "energy_above_hull_meV_per_atom": 22, "magnetic_order_without_4f_moments": "none"}, "run_times": {"this_property": ["Our DFT code, r²SCAN+rVV10 single point with band energies, 5 runs (8 atoms, 48 k-points): from 5 s (bands at 74 k-points) to 7 s (bands at 320 k-points) on 16 vCPUs (AMD EPYC), summing to 29 s.", "BoltzTraP2, band interpolation and Boltzmann transport (8 atoms, 5 bands, 578 irreducible k-points): 7 s on 4 vCPUs (AMD EPYC).", "Together these used 8.2 vCPU-minutes."]}}